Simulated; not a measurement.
{"formula": "Sb2O3", "space_group": "Pccn", "property": "self-trapping of a carrier as a small polaron", "of": {"carrier": "hole"}, "method": {"name": "r²SCAN supercell at one k-point, searched from several distortions in PBEsol, with the carrier's self-interaction avoided by taking its energy from an orbital of the distorted, neutral cell and its forces from a run with a twentieth of it, and corrected for the cell's size", "program": "VASP 6.6.1, with our DFT code for the permittivities, and pydefect 0.10.1 for the correction", "known_error": "In 34 cases in oxides and halides, of which only three were free holes, it agreed with measurement on whether a carrier traps itself."}, "notes": ["The values leave out spin–orbit coupling.", "The remaining notes are on the crystal's structure and ground state.", "The gap in r²SCAN is typically 20 to 30% too narrow, by our tests."], "caution": "Some of these results are doubtful; see the notes after them.", "values": {"trapping_energy_eV": null}, "structure": {"cell": {"a": 5.029, "b": 12.519, "c": 5.438}, "sites": [["Sb", "8e", 0.0465, 0.1274, 0.1786], ["O", "4c", 0.25, 0.25, 0.0247], ["O", "8e", 0.152, 0.0592, 0.8567]], "relaxed_in": "r²SCAN", "starting_structure": "a measured one from the Crystallography Open Database"}, "ground_state": {"method": "r²SCAN", "program": "our DFT code", "energy_above_hull_meV_per_atom": 0, "magnetic_order": "none"}, "notes_on_the_results": {"notes": ["The supercell has 80 atoms, and its images lie 10.9 Å apart. In that cell, at one mean-value k-point, away from Γ, VASP relaxed five starting distortions with PBEsol, and then with r²SCAN the lowest that stayed localised. In r²SCAN, at that k-point, the undistorted cell's highest filled orbital is 59% on O and 41% on Sb, counting only what lies within spheres about the atoms. The hole's level is the energy of the highest filled orbital of the distorted, neutral cell.", "The numbers below aren't settled, and the hole may not be trapped at all, since it is spread over many atoms, and bound only by the correction for the cell's size.", "The hole may trap itself, but gains only 0.13 eV over a free one at the valence-band top, which is within this method's error. Its level lies 0.80 eV above that edge, and the distortion costs 0.67 eV of that.", "24% of its orbital is on one Sb, with 39% in all on four O nearby. The Sb's 4 bonds to O, of 2.00 to 2.54 Å, shorten by between 0.03 and 0.18 Å.", "These energies already include pydefect's correction for the cell's small size, mostly for the ions' polarisation beyond it. It lowers the hole's energy by 0.34 eV and deepens its level by 0.66 eV, but those parts depend on the supercell, and only the totals belong to the crystal. The correction uses a high-frequency permittivity of 4.2 to 5.1 by axis, and a static permittivity taken as 13 to over 200 by axis. In our DFT code's perturbation theory with r²SCAN a polar vibration is too near zero in frequency to fix the permittivity, and that vibration is taken as real and very soft.", "Hopping barrier: not settled, since at a hop's midpoint the carrier spreads too far for this cell to show whether it is still bound.", "Another form of this crystal is 2 meV per atom lower, so this one may be unstable to a distortion that this supercell can't hold."]}, "run_times": {"this_property": ["Our DFT code, r²SCAN single point, 2 runs (20 atoms): 15 s (36 k-points) and 28 s (120 k-points) on 4 vCPUs (AMD EPYC).", "Our DFT code, r²SCAN DFPT Γ-point phonons, permittivity and Born charges with their ground state (20 atoms, 48 k-points, further k-points of its own for the field's response): 67 s on 16 vCPUs (AMD EPYC).", "Our DFT code, r²SCAN DFPT Γ-point phonons with their ground state (20 atoms, 160 k-points): 1.9 min on 16 vCPUs (AMD EPYC).", "pydefect, finite-size charge corrections, 6 runs: 4 to 14 s each on 4 vCPUs (Intel Xeon), summing to 40 s."]}}